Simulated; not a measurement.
{"formula": "ZnSeBr", "space_group": "P2/m", "property": "Bader charges", "method": {"name": "r²SCAN+rVV10, with Bader's analysis of the density", "program": "our DFT code", "known_error": "In our tests on over 100 crystals, our DFT code's and VASP's mean charges of an element differed by 0.01 e in the median, and by about 0.3 e at most, in perchlorates, where our DFT code's match a calculation with all the electrons."}, "notes": ["A Bader charge is not an oxidation state: in a salt it's usually smaller, and in an alloy it also counts how the atoms share the space.", "Our own script averages the atoms' charges, and gives any maximum of the density on a bond between two like atoms of a non-metal or metalloid to those atoms.", "The remaining notes are on the crystal's structure and ground state.", "The gap in r²SCAN+rVV10 is typically 20 to 30% too narrow, by our tests."], "structure": {"cell": {"a": 6, "b": 3.92, "c": 6.846, "beta": 103.63}, "sites": [["Zn", "2m", 0.1095, 0, 0.3018], ["Se", "2n", 0.185, 0.5, 0.1147], ["Br", "2m", 0.2919, 0, 0.6604]], "relaxed_in": "r²SCAN+rVV10", "starting_structure": "a calculated one from the Alexandria database"}, "values": {"mean_charges_e": {"Zn": 0.9, "Se": -0.35, "Br": -0.55}, "mean_basin_volumes_Å3": {"Zn": 13.7, "Se": 29.8, "Br": 34.7}}, "ground_state": {"method": "r²SCAN+rVV10", "program": "our DFT code", "energy_above_hull_meV_per_atom": 47, "magnetic_order": "none"}, "notes_on_the_results": {"notes": ["The remaining notes are on the crystal's structure and ground state.", "The crystal's relaxation began in space group P-1 with 6 atoms in the primitive cell, and ended within 0.03 Å of the higher symmetry of space group P2/m."]}, "run_times": {"this_property": ["Our DFT code, r²SCAN+rVV10 single point with Bader charges (6 atoms, 280 k-points): 13 s on 16 vCPUs (Intel Xeon)."]}}